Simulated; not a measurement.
{"formula": "Sb2Se3", "space_group": "Pnma", "property": "a dopant's or impurity's charge states, levels and formation energy", "of": {"defect": "Ru on Sb's site", "site": ["Sb", "4c", 0.3552, 0.25, 0.9615]}, "series": ["Guests on Sb's site in Sb2Se3 (Pnma)", "Ru on Sb's site in different crystals"], "results": {"r²SCAN+rVV10": {"method": {"name": "r²SCAN+rVV10 supercell at one k-point, searched from several starting structures in PBEsol, corrected for its size, and set against HSE06's band edges", "program": "VASP 6.6.1 for the supercells and the alignment of the band edges, and our DFT code for the host's permittivities, gap in HSE06 and competing phases, with our own scripts for the search, the relaxations and the size correction", "known_error": "As it's run here, against 33 measured levels of 4d and 5d metals on a site (21 in Si or Ge), this method was 0.18 eV off on average, or 14% of the gap (35% at worst), and mostly too high, where guessing mid-gap is 26% off. Any that it didn't find in the gap (5) count as at its edge. That passed our mark. The tests of the method as it's run here weren't blind: the calculation, and our rules for which values count, were refined after results on those cases had been seen, though nothing was fitted to them. Formation energies were checked only for 8 interstitial 3d metals in Si, and were 0.43 eV (16%) from measured ones on average, and mostly too low.", "formation_energies": "They are VASP's, and aren't shifted to our DFT code's, since no repeat in that code gave one. Only one of the host's elements is set by our DFT code's formation energy of the host. VASP's PAW files here are lighter, and on 247 binary compounds such files' formation energies differed from our DFT code's by 2% on average, but by up to 0.6 eV an ion in oxides."}, "values": {"stable_charges": null, "transition_levels": null, "formation_energy_with_fermi_level_at_valence_band_top_eV": null, "formation_energy_with_fermi_level_in_mid_gap_eV": null}}, "HSE06": {"method": {"name": "HSE06 supercell at one k-point, with the atoms relaxed from where r²SCAN+rVV10 left them after a search in PBEsol, and corrected for its size", "program": "Our DFT code, after the semilocal runs in VASP 6.6.1, with our own scripts for the search, the relaxations and the size correction", "known_error": "As it's run here, against 33 measured levels of 4d and 5d metals on a site (21 in Si or Ge), this method was 0.12 eV off on average, or 10% of the gap (32% at worst), and mostly too high, where guessing mid-gap is 26% off. Any that it didn't find in the gap (6) count as at its edge. That passed our mark. The tests of the method as it's run here weren't blind: the calculation, and our rules for which values count, were refined after results on those cases had been seen, though nothing was fitted to them."}, "values": {"stable_charges": null, "transition_levels": null}}, "DD-RSH-CAM": {"method": {"name": "DD-RSH-CAM supercell at one k-point, with the atoms relaxed from where r²SCAN+rVV10 left them after a search in PBEsol, and corrected for its size", "program": "Our DFT code, after the semilocal runs in VASP 6.6.1, with our own scripts for the search, the relaxations and the size correction", "known_error": "As it's run here, against 31 measured levels of 4d and 5d metals on a site (21 in Si or Ge), this method was 0.17 eV off on average, or 13% of the gap (32% at worst), and mostly too high, where guessing mid-gap is 25% off. Any that it didn't find in the gap (6) count as at its edge. That passed our mark. It gave no value for 2 more. The tests of the method as it's run here weren't blind: the calculation, and our rules for which values count, were refined after results on those cases had been seen, though nothing was fitted to them."}, "values": {"stable_charges": null, "transition_levels": null}}}, "explaining_quantities": {"about": "These are for the first supercell, and the charges that came out stable, except those whose energy is only an estimate. Each functional relaxes from the last one's structure, and stops once it's predicted to gain under 8 meV more (16 in r²SCAN, after its first step), so distances may be a few hundredths of an Å off its own minimum, or still the last one's. One k-point can split bonds that should be equal, by as much as 6% for a soft centre in a narrow gap, and so a splitting of that size doesn't show a real distortion. A guest's move off its site may be false too. Orbitals are Kohn–Sham ones at the supercell's one k-point, which misses the band edges, and count from that functional's own valence-band top with no correction for the cell's charge, so they aren't transition levels. The nearest atoms needn't all be bonded.", "host_band_edges_on_r²SCAN+rVV10's_structure_with_the_mean_potentials_aligned": {"r²SCAN+rVV10": {"valence_band_top_eV": 0.0, "conduction_band_bottom_eV": 1.09}, "HSE06": {"valence_band_top_eV": -0.21, "conduction_band_bottom_eV": 1.21}}, "r²SCAN+rVV10": {"moments_and_shares": "within VASP's atomic spheres", "nearest_atoms_of_the_replaced_atom_Å": {"Se": [2.6, 2.8, 2.81, 2.99, 3.01]}, "by_charge": {"+2": {"is_settled": false, "nearest_atoms_Å": {"Se": [2.31, 2.48, 2.49, 2.53, 2.53]}, "guest_off_its_site_Å": 0.48, "largest_move_of_a_host_atom_Å": 0.45, "the_cell's_moment_μB": 3, "moment_on_the_guest_μB": 1.28, "highest_filled_orbital": {"eV": -0.04, "percent_on_the_guest": 1}, "lowest_empty_orbital": {"eV": 0.2, "percent_on_the_guest": 47}}, "+1": {"is_settled": false, "nearest_atoms_Å": {"Se": [2.35, 2.49, 2.51, 2.52, 2.53]}, "guest_off_its_site_Å": 0.36, "the_cell's_moment_μB": 2, "moment_on_the_guest_μB": 1.03, "highest_filled_orbital": {"eV": 0.04, "percent_on_the_guest": 41}, "lowest_empty_orbital": {"eV": 0.34, "percent_on_the_guest": 54}}, "0": {"is_settled": false, "nearest_atoms_Å": {"Se": [2.39, 2.5, 2.5, 2.52, 2.52]}, "guest_off_its_site_Å": 0.28, "largest_move_of_a_host_atom_Å": 0.42, "the_cell's_moment_μB": 1, "moment_on_the_guest_μB": 0.65, "highest_filled_orbital": {"percent_on_the_guest": 51}, "lowest_empty_orbital": {"eV": 0.65, "percent_on_the_guest": 61}}, "-1": {"is_settled": false, "nearest_atoms_Å": {"Se": [2.37, 2.5, 2.5, 2.52, 2.52]}, "guest_off_its_site_Å": 0.28, "largest_move_of_a_host_atom_Å": 0.42, "the_cell's_moment_μB": 0, "highest_filled_orbital": {"eV": 0.57, "percent_on_the_guest": 59}, "lowest_empty_orbital": {"eV": 1.34, "percent_on_the_guest": 6}}, "-2": {"is_settled": false, "nearest_atoms_Å": {"Se": [2.47, 2.53, 2.55, 2.55, 2.57, 2.63]}, "guest_off_its_site_Å": 0.38, "largest_move_of_a_host_atom_Å": 0.97, "the_cell's_moment_μB": 1, "moment_on_the_guest_μB": 0.04, "highest_filled_orbital": {"eV": 0.64, "percent_on_the_guest": 19}, "lowest_empty_orbital": {"percent_on_the_guest": 7}}}}, "HSE06": {"moments_and_shares": "Hirshfeld's and Voronoi's, in our DFT code", "nearest_atoms_of_the_replaced_atom_Å": {"Se": [2.58, 2.79, 2.8, 2.97, 2.99]}, "by_charge": {"+2": {"is_settled": false, "nearest_atoms_Å": {"Se": [2.28, 2.47, 2.48, 2.52, 2.52]}, "guest_off_its_site_Å": 0.48, "largest_move_of_a_host_atom_Å": 0.45, "the_cell's_moment_μB": 3, "moment_on_the_guest_μB": 1.24, "highest_filled_orbital": {"eV": -0.03, "percent_on_the_guest": 1}, "lowest_empty_orbital": {"eV": 0.49, "percent_on_the_guest": 33}}, "+1": {"is_settled": false, "nearest_atoms_Å": {"Se": [2.33, 2.48, 2.5, 2.52, 2.52]}, "guest_off_its_site_Å": 0.36, "the_cell's_moment_μB": 2, "moment_on_the_guest_μB": 1.05, "highest_filled_orbital": {"eV": -0.07, "percent_on_the_guest": 3}, "lowest_empty_orbital": {"percent_on_the_guest": 37}}, "0": {"is_settled": false, "nearest_atoms_Å": {"Se": [2.39, 2.5, 2.5, 2.52, 2.52]}, "guest_off_its_site_Å": 0.27, "largest_move_of_a_host_atom_Å": 0.41, "the_cell's_moment_μB": 1, "moment_on_the_guest_μB": 0.7, "highest_filled_orbital": {"eV": -0.03, "percent_on_the_guest": 16}, "lowest_empty_orbital": {"eV": 1.19, "percent_on_the_guest": 48}}, "-1": {"is_settled": false, "nearest_atoms_Å": {"Se": [2.38, 2.51, 2.51, 2.52, 2.52]}, "guest_off_its_site_Å": 0.26, "largest_move_of_a_host_atom_Å": 0.4, "the_cell's_moment_μB": 0, "highest_filled_orbital": {"eV": 0.41, "percent_on_the_guest": 35}, "lowest_empty_orbital": {"eV": 1.79, "percent_on_the_guest": 1}}, "-2": {"is_settled": false, "nearest_atoms_Å": {"Se": [2.44, 2.52, 2.52, 2.55, 2.55, 2.62]}, "guest_off_its_site_Å": 0.38, "largest_move_of_a_host_atom_Å": 1.01, "the_cell's_moment_μB": 1, "moment_on_the_guest_μB": 0.03, "highest_filled_orbital": {"eV": 0.62, "percent_on_the_guest": 5}, "lowest_empty_orbital": {"eV": 1.6, "percent_on_the_guest": 2}}}}, "DD-RSH-CAM": {"moments_and_shares": "Hirshfeld's and Voronoi's, in our DFT code", "nearest_atoms_of_the_replaced_atom_Å": {"Se": [2.58, 2.79, 2.8, 2.98, 3.0]}, "by_charge": {"+2": {"is_settled": false, "nearest_atoms_Å": {"Se": [2.29, 2.47, 2.48, 2.52, 2.52]}, "guest_off_its_site_Å": 0.48, "largest_move_of_a_host_atom_Å": 0.46, "the_cell's_moment_μB": 3, "moment_on_the_guest_μB": 1.39, "highest_filled_orbital": {"eV": -0.04, "percent_on_the_guest": 1}, "lowest_empty_orbital": {"eV": 0.5, "percent_on_the_guest": 30}}, "+1": {"is_settled": false, "nearest_atoms_Å": {"Se": [2.34, 2.48, 2.5, 2.52, 2.53]}, "guest_off_its_site_Å": 0.35, "largest_move_of_a_host_atom_Å": 0.43, "the_cell's_moment_μB": 2, "moment_on_the_guest_μB": 1.24, "highest_filled_orbital": {"eV": -0.09, "percent_on_the_guest": 1}, "lowest_empty_orbital": {"percent_on_the_guest": 39}}, "0": {"is_settled": false, "nearest_atoms_Å": {"Se": [2.39, 2.5, 2.5, 2.52, 2.52]}, "guest_off_its_site_Å": 0.27, "largest_move_of_a_host_atom_Å": 0.4, "the_cell's_moment_μB": 1, "moment_on_the_guest_μB": 0.8, "highest_filled_orbital": {"eV": -0.08, "percent_on_the_guest": 10}, "lowest_empty_orbital": {"percent_on_the_guest": 44}}, "-1": {"is_settled": false, "nearest_atoms_Å": {"Se": [2.38, 2.52, 2.52, 2.53, 2.53]}, "guest_off_its_site_Å": 0.26, "largest_move_of_a_host_atom_Å": 0.38, "the_cell's_moment_μB": 0, "highest_filled_orbital": {"eV": 0.25, "percent_on_the_guest": 27}, "lowest_empty_orbital": {"eV": 1.71, "percent_on_the_guest": 1}}}}}, "structure": {"host": {"relaxed_in": "r²SCAN+rVV10", "relaxed_by": "our DFT code", "cell": {"a": 12.011, "b": 3.989, "c": 11.609}, "sites": [["Sb", "4c", 0.0304, 0.25, 0.171], ["Sb", "4c", 0.3552, 0.25, 0.9615], ["Se", "4c", 0.0531, 0.25, 0.6286], ["Se", "4c", 0.2104, 0.25, 0.3061], ["Se", "4c", 0.3721, 0.25, 0.5542]], "starting_structure": "a measured one from the Crystallography Open Database"}, "defect_in_r²SCAN+rVV10": {"supercell_vectors_Å": [[0.0, 0.0, -11.609], [0.0, -11.966, 0.0], [-12.011, 0.0, 0.0]], "the_16_nearest_atoms_from_the_guest_by_charge_Å": {"+2, not settled": [["Se", 2.07, -0.01, -1.04], ["Se", -1.02, 1.7, -1.49], ["Se", -1.02, -1.73, -1.47], ["Se", 0.59, 1.76, 1.71], ["Se", 0.57, -1.75, 1.74], ["Se", -3.12, 1.89, 1.19], ["Sb", 3.12, -2.01, 1.01], ["Sb", 3.14, 2.03, 0.98], ["Sb", 1.0, 1.94, -3.31], ["Sb", -0.42, -3.94, 0.12], ["Sb", -0.41, 3.94, 0.11], ["Se", -3.16, -2.1, 1.2], ["Sb", 0.99, -1.99, -3.33], ["Se", 1.98, 4.0, -0.95], ["Se", 1.97, -4.02, -0.94], ["Se", -0.26, -0.02, -4.62]], "+1, not settled": [["Se", 2.1, -0.01, -1.05], ["Se", -0.97, -1.71, -1.52], ["Se", 0.73, -1.74, 1.65], ["Se", -0.94, 1.73, -1.58], ["Se", 0.64, 1.79, 1.68], ["Se", -3.03, 1.92, 1.11], ["Se", -3.06, -2.06, 1.13], ["Sb", 3.17, 2.02, 0.89], ["Sb", 3.26, -1.94, 0.8], ["Sb", -0.31, -3.92, 0.06], ["Sb", -0.35, 3.95, 0.02], ["Sb", 1.11, 1.97, -3.31], ["Sb", 1.05, -1.95, -3.36], ["Se", -2.1, -0.04, 4.06], ["Se", 2.06, -3.99, -1.03], ["Se", 2.05, 4.02, -1.03]], "0, not settled": [["Se", 2.14, -0.01, -1.06], ["Se", 0.78, -1.75, 1.6], ["Se", 0.77, 1.77, 1.58], ["Se", -0.91, 1.71, -1.61], ["Se", -0.9, -1.74, -1.59], ["Se", -2.98, 1.93, 1.05], ["Se", -3.0, -2.06, 1.06], ["Sb", 3.3, 1.95, 0.67], ["Sb", 3.3, -1.95, 0.69], ["Sb", -0.26, 3.91, -0.02], ["Sb", -0.25, -3.92, -0.01], ["Sb", 1.13, 1.94, -3.35], ["Sb", 1.13, -1.99, -3.36], ["Se", -2.02, -0.03, 3.98], ["Sb", 1.86, 0.01, 4.2], ["Se", 2.11, 4.01, -1.12]], "-1, not settled": [["Se", 2.12, 0.0, -1.06], ["Se", 0.78, -1.75, 1.6], ["Se", 0.78, 1.78, 1.57], ["Se", -0.92, -1.74, -1.58], ["Se", -0.92, 1.73, -1.59], ["Se", -2.98, 1.96, 1.05], ["Se", -3.0, -2.03, 1.07], ["Sb", 3.29, -1.94, 0.67], ["Sb", 3.29, 1.97, 0.64], ["Sb", -0.28, -3.89, 0.01], ["Sb", -0.28, 3.89, 0.0], ["Sb", 1.1, 1.95, -3.35], ["Sb", 1.1, -1.98, -3.35], ["Se", -2.02, 0.0, 3.98], ["Sb", 1.88, 0.03, 4.16], ["Se", 2.09, -4.03, -1.09]], "-2, not settled": [["Se", 2.23, 0.1, -1.05], ["Se", -0.82, 1.8, -1.58], ["Se", -0.71, -1.75, -1.71], ["Se", 0.82, 1.83, 1.58], ["Se", 0.93, -1.73, 1.65], ["Se", -2.35, -0.91, 0.77], ["Sb", -0.14, -3.84, -0.05], ["Sb", 3.4, -1.84, 0.74], ["Sb", -0.17, 3.93, 0.03], ["Sb", 3.35, 2.04, 0.64], ["Se", -2.86, 2.62, 1.13], ["Sb", 1.26, 2.05, -3.26], ["Sb", 1.39, -1.9, -3.35], ["Se", -1.84, 0.54, 4.08], ["Sb", -3.87, 0.5, 2.3], ["Se", 2.26, -3.94, -1.09]]}}}, "notes": {"on all the methods": ["Charges from +3 to −3 were calculated, in a supercell of 60 atoms whose images lie 11.6 Å apart. There, at one mean-value k-point, away from Γ, VASP relaxed 118 defect structures with PBEsol, and then, with r²SCAN+rVV10, the best at each charge that the defect held. A relaxation stops, often at its first step in the second functional, once it is predicted to gain under 4 meV more in the first or 8 meV in the second (16 after its first step), and that gain is counted. One that runs out of steps may have up to 50 meV left. The size correction (after Kumagai and Oba) uses a static permittivity of 13 to 109 by axis. Each of two sites of Sb had its own search through the charges. The numbers here are for the site Sb2, on which the defect costs least in PBEsol at a charge of −1.", "The levels on the other site are only for information, and are from r²SCAN+rVV10's energies, counted from HSE06's valence-band top.", "Only the nearest neighbours are listed, so longer bonds may be left out.", "An element's sites are numbered in the order in which the structure lists them.", "Every value leaves out spin–orbit coupling, which in r²SCAN+rVV10 narrows the host's gap by 0.09 eV (8%).", "The host was relaxed with its symmetry kept. On a coarser k-mesh that both codes took, VASP's gap with the supercell's PAW files differs from our DFT code's in HSE06 by −0.030 eV (−2.1%), and in DD-RSH-CAM by −0.054 eV (−4.0%). The conduction-band bottom is set by our DFT code's gap, so depths below it from VASP's cells would change by as much against VASP's own.", "DD-RSH-CAM's share of exact exchange comes from the electronic permittivity in r²SCAN, and wasn't made self-consistent. Fitted to the screening in the random-phase approximation on r²SCAN's bands, its inverse range is 1.19 Å⁻¹.", "The search can miss a lower structure. In the quickest 59 settled defects of a random sample, twelve further random starting structures at each charge that they held lowered the least energy at some Fermi level by over 0.1 eV in 8, in r²SCAN's first supercell, and by up to 1.3 eV (26% of that gap). This record's search had no such random structures.", "These energies are the first supercell's alone, at one k-point. ", "To scale any error here, 0.1 eV is 7.1% of this crystal's gap in HSE06. The tests and other runs of ours that the methods' notes cite mostly used earlier builds of the programs."], "on r²SCAN+rVV10": ["The band edges are HSE06's, by our DFT code, 1.4 eV apart, with the top placed by VASP. Aligned by the mean electrostatic potential, HSE06's valence-band top lies 0.21 eV below r²SCAN+rVV10's, and its conduction-band bottom 0.12 eV above r²SCAN+rVV10's, whose gap is 1.09 eV with the supercell's settings. Unless it is said below, a deep level stays put while those edges move, so its depth changes by that edge's shift.", "The defect's levels aren't settled, since at a charge of +3 a rearrangement reached the far half of the cell. Started from the same rearrangement, the perfect supercell gains nothing that matters in PBEsol, so the rearrangement is the defect's own, and reaches too far for this cell.", "The study goes on without counting those runs of the defect, so none of the numbers below is settled. That leaves no calculated state at a charge of +3, though one there may be stable. It may lie far lower, so any formation energy below may be far too high, and any charge beyond those that were calculated is a guess. As the Fermi level rises through the gap, the defect's charge goes from +2 to +1, then 0, then −1, then −2. (+2/+1) lies 0.33 eV above the valence-band top and 1.08 eV below the conduction-band bottom. (+1/0) lies 0.44 eV above the valence-band top and 0.98 eV below the conduction-band bottom. (0/−1) lies 0.81 eV above the valence-band top and 0.60 eV below the conduction-band bottom. (−1/−2) lies 1.30 eV above the valence-band top and 0.11 eV below the conduction-band bottom.", "At a charge of −1, it has 5 Se at 2.37 to 2.52 Å, where Sb had 5 Se at 2.60 to 2.99 Å, and lies 0.3 Å off the site. At a charge of −2, with one unpaired electron and 49% of the atoms' spin on one Sb, it has 6 Se at 2.47 to 2.63 Å, where Sb had 5 Se at 2.60 to 2.99 Å, and lies 0.4 Å off the site, and one Se atom has moved 1.0 Å towards the defect's site. At a charge of 0, with one unpaired electron and 68% of the atoms' spin on one Ru, it has 5 Se at 2.39 to 2.52 Å, where Sb had 5 Se at 2.60 to 2.99 Å, and lies 0.3 Å off the site. At a charge of +1, with two unpaired electrons and 62% of the atoms' spin on one Ru, it has 5 Se at 2.35 to 2.53 Å, where Sb had 5 Se at 2.60 to 2.99 Å, and lies 0.4 Å off the site. At a charge of +2, with three unpaired electrons and 54% of the atoms' spin on one Ru, it has 5 Se at 2.31 to 2.53 Å, where Sb had 5 Se at 2.60 to 2.99 Å, and lies 0.5 Å off the site.", "Formation energy, not settled: 1.09 eV with the Fermi level in mid-gap (0.33 eV at the valence-band top and 0.38 eV at the conduction-band bottom), with chemical potentials of zero.", "At a charge of −1 the defect can capture a hole from the valence-band top, which frees 0.81 eV. Its luminescence isn't settled, since its levels aren't, so these numbers are only for information. The atoms then move, by 2.0 amu^½ Å in mass-weighted distance, and give 0.15 eV to phonons, so the emission peaks at 0.67 eV. Of that relaxation, 0.09 eV is the correction for the cell's size, mostly for the ions' polarisation beyond it. The motion and its forces are only those within the cell. They relax too little within the cell for the phonons' energy to be told from noise, but by a classical estimate the band is 0.20 eV wide at half its height at 300 K. As it came, that energy is 18 meV, for a Huang–Rhys factor of 8.1, which is only for information. The two states' parabolas cross 0.76 eV up, which is the classical barrier to capture without light. Any error in HSE06's gap passes into these energies.", "At a charge of +3 and −1 at least one starting structure didn't settle, or moved atoms too far out for this cell, and is left out. Where Ru has a partly filled d or f shell, its levels are less sure, since r²SCAN misplaces such a shell. That near the conduction-band bottom, and at so high a charge, (−1/−2) may not lie in the gap at all, given the error of the correction for the cell's size. No sure result came of the search for a distortion that traps a hole at a charge of −3, so a lower state at a charge of −2 may have been missed.", "These further numbers aren't settled. A state at a charge of +3 isn't counted, since a rearrangement reached the far half of the cell. A state at a charge of −3 isn't counted, since a carrier is too loosely held for this method to be trusted on its energy. If they are counted, then by r²SCAN+rVV10's own states, at +3, +2, +1, 0, −1, −2 and −3, (+3/+1) lies 0.40 eV above the valence-band top, and (−2/−3) lies 0.03 eV below the conduction-band bottom. A carrier in a wide orbital is counted from its band edge there, and moves with it from r²SCAN to HSE06. The energy of so spread an electron depends on the cell. At its one k-point, the perfect crystal's lowest empty level lies 0.26 eV above the conduction-band bottom. The energy of so spread a hole depends on the cell. At its one k-point, the perfect crystal's highest filled level lies 0.11 eV below the valence-band top.", "The formation energies count from the elements at 0 K, and not from a real growth, since a compound that limits that is held out so that predictions can be checked on it. So they don't tell how readily the defect forms, and may be below zero."], "on HSE06": ["The defect's levels aren't settled, since at a charge of +3 a rearrangement reached the far half of the cell. Started from the same rearrangement, the perfect supercell gains nothing that matters in PBEsol, so the rearrangement is the defect's own, and reaches too far for this cell. The study goes on without counting those runs of the defect, so none of the numbers below is settled. That leaves no calculated state at a charge of +3, though one there may be stable. It may lie far lower, so any formation energy below may be far too high, and any charge beyond those that were calculated is a guess.", "Our DFT code then relaxed the perfect cell and seven of the defect's structures in HSE06, on the same lattice but without dispersion forces. The perfect cell's atoms moved by up to 0.03 Å, which gained 0.14 eV, and the defect's structures were given the same moves beforehand. The valence-band top and the gap of 1.44 eV are HSE06's by our DFT code for the crystal's own cell, whose atoms were relaxed likewise, but on a k-mesh and with its symmetry kept. That widened the gap by 0.03 eV.", "At each structure's end our DFT code searched for a lower electronic state, with the net spin free. The atoms were held in that search, so it can miss a state that is lower only once they have moved. For the states that count it found none more than 0.03 eV lower.", "As the Fermi level rises through the gap, the defect's charge goes from +2 to +1, then 0, then −1, then −2. (+2/+1) lies 0.16 eV above the valence-band top and 1.28 eV below the conduction-band bottom. (+1/0) lies 0.27 eV above the valence-band top and 1.17 eV below the conduction-band bottom. (0/−1) lies 0.77 eV above the valence-band top and 0.68 eV below the conduction-band bottom. (−1/−2) lies 1.38 eV above the valence-band top and 0.07 eV below the conduction-band bottom.", "Counting from the valence-band top, the study from r²SCAN+rVV10's energies, in HSE06's gap of 1.41 eV on r²SCAN's structure, has (+2/+1) at 0.33 eV; (+1/0) at 0.44 eV; (0/−1) at 0.81 eV; (−1/−2) at 1.30 eV.", "At a charge of −1, it has 5 Se at 2.38 to 2.52 Å, where Sb had 5 Se at 2.57 to 2.98 Å, and lies 0.3 Å off the site. At a charge of 0, with one unpaired electron and 65% of the atoms' spin on one Ru, it has 5 Se at 2.39 to 2.52 Å, where Sb had 5 Se at 2.57 to 2.98 Å, and lies 0.3 Å off the site. At a charge of −2, with one unpaired electron and 54% of the atoms' spin on one Sb, it has 6 Se at 2.44 to 2.62 Å, where Sb had 5 Se at 2.57 to 2.98 Å, and lies 0.4 Å off the site, and one Se atom has moved 1.0 Å towards the defect's site. At a charge of +1, with two unpaired electrons and 53% of the atoms' spin on one Ru, it has 5 Se at 2.33 to 2.52 Å, where Sb had 5 Se at 2.57 to 2.98 Å, and lies 0.4 Å off the site. At a charge of +2, with three unpaired electrons and 41% of the atoms' spin on one Ru, it has 5 Se at 2.28 to 2.52 Å, where Sb had 5 Se at 2.57 to 2.98 Å, and lies 0.5 Å off the site.", "The defect's own relaxation in HSE06 gained 0.02 eV at +2, 0.01 eV at +1, 0.03 eV at 0, 0.04 eV at −1 and 0.04 eV at −2.", "At a charge of −1 the defect can capture a hole from the valence-band top, which frees 0.77 eV. Its luminescence isn't settled, since its levels aren't, so these numbers are only for information. The atoms then move, by 2.2 amu^½ Å in mass-weighted distance, and give 0.17 eV to phonons, so the emission peaks at 0.60 eV. Of that relaxation, 0.10 eV is the correction for the cell's size, mostly for the ions' polarisation beyond it. The motion and its forces are only those within the cell. They relax too little within the cell for the phonons' energy to be told from noise, but by a classical estimate the band is 0.22 eV wide at half its height at 300 K. As it came, that energy is 19 meV, for a Huang–Rhys factor of 8.9, which is only for information. The two states' parabolas cross 0.52 eV up, which is the classical barrier to capture without light. Any error in HSE06's gap passes into these energies.", "At a charge of +3 and −1 at least one starting structure didn't settle, or moved atoms too far out for this cell, and is left out. Where Ru has a partly filled d or f shell, its levels are less sure, since its starting structures and spins come from semilocal functionals, and a hybrid too can misplace such a shell. That near the valence-band top, and at so high a charge, (+2/+1) may not lie in the gap at all, given the error of the correction for the cell's size. That near the conduction-band bottom, and at so high a charge, (−1/−2) may not lie in the gap at all, given the error of the correction for the cell's size. No sure result came of the search for a distortion that traps a hole at a charge of −3, so a lower state at a charge of −2 may have been missed.", "These further numbers aren't settled. A state at a charge of +3 isn't counted, since a rearrangement reached the far half of the cell before the hybrid's own relaxation. A state at a charge of −3 isn't counted, since a carrier is held only weakly or loosely, and a distortion that wasn't calculated might trap it. If they are counted, then by HSE06's own states, at +3, +2, +1, 0, −1, −2 and −3, (+3/0) lies 0.39 eV above the valence-band top, and (−1/−3) lies 0.16 eV below the conduction-band bottom. The energy of so spread a hole depends on the cell. At its one k-point, the perfect crystal's highest filled level lies 0.12 eV below the valence-band top, and the hole gains up to 0.08 eV by exchange with itself."], "on DD-RSH-CAM": ["The defect's levels aren't settled, since at a charge of +3 a rearrangement reached the far half of the cell. Started from the same rearrangement, the perfect supercell gains nothing that matters in PBEsol, so the rearrangement is the defect's own, and reaches too far for this cell. The study goes on without counting those runs of the defect, so none of the numbers below is settled. That leaves no calculated state at a charge of +3, though one there may be stable. It may lie far lower, so any formation energy below may be far too high, and any charge beyond those that were calculated is a guess.", "Our DFT code then relaxed the perfect cell and seven of the defect's structures in DD-RSH-CAM, on the same lattice but without dispersion forces. The perfect cell's atoms moved by up to 0.03 Å, which gained 0.07 eV, and the defect's structures were given the same moves beforehand. The valence-band top and the gap of 1.37 eV are DD-RSH-CAM's by our DFT code for the crystal's own cell, whose atoms were relaxed likewise, but on a k-mesh and with its symmetry kept. That widened the gap by 0.02 eV. DD-RSH-CAM's share of exact exchange falls from 100% at short range to 7% at long range, which is the inverse of the crystal's electronic permittivity, and is half way between at 0.4 Å.", "At each structure's end our DFT code searched for a lower electronic state, with the net spin free. The atoms were held in that search, so it can miss a state that is lower only once they have moved. For the states that count it found none more than 0.03 eV lower.", "As the Fermi level rises through the gap, the defect's charge goes from +2 to +1, then 0, then −1. (+2/+1) lies 0.10 eV above the valence-band top and 1.27 eV below the conduction-band bottom. (+1/0) lies 0.22 eV above the valence-band top and 1.16 eV below the conduction-band bottom. (0/−1) lies 0.72 eV above the valence-band top and 0.65 eV below the conduction-band bottom.", "Counting from the valence-band top, the study from r²SCAN+rVV10's energies, in HSE06's gap of 1.4 eV, has (+2/+1) at 0.33 eV; (+1/0) at 0.44 eV; (0/−1) at 0.81 eV; (−1/−2) at 1.30 eV. That puts (+2/+1) 1.08 eV, (+1/0) 0.98 eV, (0/−1) 0.60 eV and (−1/−2) 0.11 eV below HSE06's conduction-band bottom.", "At a charge of −1, it has 5 Se at 2.38 to 2.53 Å, where Sb had 5 Se at 2.57 to 2.98 Å, and lies 0.3 Å off the site. At a charge of 0, with one unpaired electron and 70% of the atoms' spin on one Ru, it has 5 Se at 2.39 to 2.52 Å, where Sb had 5 Se at 2.57 to 2.98 Å, and lies 0.3 Å off the site. At a charge of +1, with two unpaired electrons and 62% of the atoms' spin on one Ru, it has 5 Se at 2.34 to 2.53 Å, where Sb had 5 Se at 2.57 to 2.98 Å, and lies 0.4 Å off the site. At a charge of +2, with three unpaired electrons and 46% of the atoms' spin on one Ru, it has 5 Se at 2.29 to 2.52 Å, where Sb had 5 Se at 2.57 to 2.98 Å, and lies 0.5 Å off the site.", "The defect's own relaxation in DD-RSH-CAM gained 0.01 eV at +2, 0.01 eV at +1, 0.03 eV at 0, 0.05 eV at −1 and 0.03 eV at −2.", "At a charge of −1 the defect can capture a hole from the valence-band top, which frees 0.72 eV. Its luminescence isn't settled, since its levels aren't, so these numbers are only for information. The atoms then move, by 2.4 amu^½ Å in mass-weighted distance, and give 0.17 eV to phonons, so the emission peaks at 0.55 eV. Of that relaxation, 0.10 eV is the correction for the cell's size, mostly for the ions' polarisation beyond it. The motion and its forces are only those within the cell. They relax too little within the cell for the phonons' energy to be told from noise, but by a classical estimate the band is 0.22 eV wide at half its height at 300 K. As it came, that energy is 19 meV, for a Huang–Rhys factor of 8.9, which is only for information. The two states' parabolas cross 0.44 eV up, which is the classical barrier to capture without light. Any error in DD-RSH-CAM's gap passes into these energies.", "At a charge of +3 and −1 at least one starting structure didn't settle, or moved atoms too far out for this cell, and is left out. Where Ru has a partly filled d or f shell, its levels are less sure, since its starting structures and spins come from semilocal functionals, and a hybrid too can misplace such a shell. That near the valence-band top, and at so high a charge, (+2/+1) may not lie in the gap at all, given the error of the correction for the cell's size. No sure result came of the search for a distortion that traps a hole at a charge of −3, so a lower state at a charge of −2 may have been missed.", "These further numbers aren't settled. A state at a charge of +3 isn't counted, since a rearrangement reached the far half of the cell before the hybrid's own relaxation. A state at a charge of −3 isn't counted, since a carrier is held only weakly or loosely, and a distortion that wasn't calculated might trap it. If they are counted, then by DD-RSH-CAM's own states, at +3, +2, +1, 0, −1, −2 and −3, (+3/0) lies 0.39 eV above the valence-band top, and (−1/−3) lies 0.13 eV below the conduction-band bottom. The energy of so spread an electron depends on the cell. At its one k-point, the perfect crystal's lowest empty level lies 0.33 eV above the conduction-band bottom, and the electron gains up to 0.11 eV by exchange with itself. The energy of so spread a hole depends on the cell. At its one k-point, the perfect crystal's highest filled level lies 0.12 eV below the valence-band top, and the hole gains up to 0.11 eV by exchange with itself."]}, "run_times": ["HSE06 single point, with a search for lower states, in our DFT code, 2 runs (60 atoms): 369 to 875 s each on 8 vCPUs (Intel Xeon).", "HSE06 relaxation, with a search for lower states, in our DFT code, 8 runs (60 atoms): 395 to 3,550 s each on 8 vCPUs (AMD EPYC, Intel Xeon).", "HSE06 band edges of the host in our DFT code, 2 runs (20 atoms): 41 to 64 s each on 16 vCPUs (AMD EPYC, Intel Xeon).", "HSE06 relaxation of the host's own cell in our DFT code (20 atoms): 90 s on 8 vCPUs (AMD EPYC).", "DD-RSH-CAM single point, with a search for lower states, in our DFT code, 2 runs (60 atoms): 1,208 to 1,598 s each on 8 vCPUs (AMD EPYC, Intel Xeon).", "DD-RSH-CAM relaxation, with a search for lower states, in our DFT code, 8 runs (60 atoms): 618 to 4,277 s each on 8 vCPUs (Intel Xeon).", "DD-RSH-CAM band edges of the host in our DFT code, 2 runs (20 atoms): 62 to 90 s each on 16 vCPUs (AMD EPYC, Intel Xeon).", "DD-RSH-CAM relaxation of the host's own cell in our DFT code (20 atoms): 147 s on 8 vCPUs (AMD EPYC)."]}